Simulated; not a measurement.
{"formula": "Ba2PdGe", "space_group": "R3m", "property": "one free layer's structure and bands, and the energy to peel it off the crystal", "method": {"name": "r²SCAN+rVV10", "program": "dft", "known_error": "In our tests its exfoliation energies lay within the wide scatter of measurements for three crystals and 35% under the one measurement for a fourth, and of gapless layers only graphene has been compared, whose work function it put 0.3 eV too low."}, "notes": ["Energies are for each Å² that the layer has in the crystal.", "The layer's values leave out spin–orbit coupling.", "The layer was relaxed with about 14 Å of vacuum between its images, keeping its symmetry, and wasn't tested for distortions or unstable vibrations. Its cell is converged to about 0.3% by its stress, with any steps made between relaxations in fixed cells.", "The space group and the ground state are the bulk crystal's, as are the sizes of the errors in the later notes, though their warnings about the method hold for the layer too."], "caution": "Some of these results are doubtful; see the notes after them.", "structure": {"free_layer": {"layer_group_in_its_standard_setting": "p-6m2", "cell": {"a": 4.573, "b": 4.573, "gamma": 120.0}, "columns": ["element", "x", "y", "height_Å"], "atoms": [["Ba", 0.0, 0.0, -1.979], ["Ba", 0.0, 0.0, 1.979], ["Pd", 0.3333, 0.6667, 0.0], ["Ge", 0.6667, 0.3333, 0.0]], "relaxed_in": "r²SCAN+rVV10"}, "bulk_crystal": {"cell": {"a": 4.494, "c": 26.393}, "sites": [["Ba", "3a", 0, 0, 0], ["Ba", "3a", 0, 0, 0.1584], ["Pd", "3a", 0, 0, 0.4125], ["Ge", "3a", 0, 0, 0.7459]], "relaxed_in": "r²SCAN+rVV10", "starting_structure": "a calculated one from the Alexandria database"}}, "values": {"exfoliation_energy_meV_per_Å2": 28.6, "exfoliation_energy_meV_per_atom": 125, "layer_band_gap_eV": 0.0, "layer_work_function_eV": 2.54, "layer_magnetic_order": "none", "layer_thickness_between_outermost_nuclei_Å": 3.96, "layer_strain_when_freed_percent": 1.8, "layer_spacing_in_the_crystal_Å": 8.8, "shortest_contact_between_layers_Å": 5.3}, "ground_state": {"method": "r²SCAN+rVV10", "program": "dft", "energy_above_hull_meV_per_atom": 53, "magnetic_order": "none"}, "notes_on_the_results": {"notes": ["Those differ slightly, which adds to the error of any difference between the runs, and can by itself fail a check.", "The layer's bands touch or nearly do, so in this method any gap is under 0.05 eV.", "The shortest contact between the crystal's layers is Ba–Ba, which may be partly a chemical bond, unlike those in the van der Waals crystals of our tests."]}, "run_times": {"this_property": ["r²SCAN+rVV10 single point (4 atoms, 1,352 k-points): 68 s on 4 vCPUs (AMD EPYC).", "r²SCAN+rVV10 single point (4 atoms, 1,352 k-points): 30 s on 16 vCPUs (AMD EPYC).", "r²SCAN+rVV10 single point, 4 runs (4 atoms, cell with vacuum): from 22 s (144 k-points) to 1.8 min (169 k-points, spin-polarised) on 4 vCPUs (AMD EPYC), summing to 4.2 min.", "r²SCAN+rVV10 relaxation in a fixed cell, 3 runs (4 atoms, 169 k-points, spin-polarised, cell with vacuum): from 51 s (4 steps) to 62 s (3 steps) on 16 vCPUs (AMD EPYC), summing to 2.8 min.", "r²SCAN+rVV10 single point with band energies (4 atoms, 144 k-points, bands at 80 k-points, cell with vacuum): 41 s on 4 vCPUs (AMD EPYC).", "Together these used 76 vCPU-minutes."]}}